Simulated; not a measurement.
{"formula": "Ba2CoB6O12", "space_group": "R-3", "property": "infrared spectrum", "method": {"name": "r²SCAN+U (U = 2.3 eV on Co), from the harmonic vibrations at Γ and the Born charges, with those charges from Berry phases, and with the electronic permittivity in HSE06", "program": "dft", "known_error": "In our tests of r²SCAN on 200 measured infrared and Raman lines of 41 crystals, half of the frequencies were within 1.6% and nine in ten within 7%, soft ones worst, but no intensity was compared with a measurement; none of those tests was on a magnet."}, "notes": ["In our tests HSE06's electronic permittivity was 5% below the measured one in MnO, and 7 to 25% below PBEsol+U's in four oxides.", "By symmetry, the optical modes are 10Ag + 10Eg, seen in Raman spectra alone; and 10Au + 10Eu, seen in infrared spectra alone.", "Only a few kinds of bond are examined in naming a mode's motion, so it may also stretch others.", "The magnetic order has less symmetry than the atoms, and the modes are averaged over its domains, so any splitting that it causes is left out.", "The lines are at their harmonic, transverse frequencies. Stability away from Γ wasn't calculated. Intensities are areas, averaged over directions and for a mole of the formula as it's written. A relative one has the largest as 100, and is null where symmetry forbids the line. Brackets give the direction of the field that is absorbed. Only the main shares of the kinetic energy are given.", "The remaining notes are on the crystal's structure and ground state.", "In our tests on oxides, the gap in r²SCAN with a U missed measured ones by 0.5 eV on average, and was about as often too wide as too narrow.", "r²SCAN+U can choose the wrong magnetic order, or give one to a crystal that really has none."], "caution": "Some of these results are doubtful; see the notes after them.", "values": {"infrared_active_lines": 20, "strongest_line_cm-1": 1413, "its_intensity_km_per_mol": 6928, "total_intensity_km_per_mol": 17046, "highest_polar_longitudinal_frequency_cm-1": 1534, "lines": [{"frequency_cm-1": 94, "symmetry": "Ag", "relative_intensity": null, "raman_active": true, "kinetic_energy": "Ba 97%"}, {"frequency_cm-1": 100, "symmetry": "Eg", "relative_intensity": null, "raman_active": true, "kinetic_energy": "Ba 89%"}, {"frequency_cm-1": 114, "symmetry": "Eu (⊥ c)", "relative_intensity": 2, "raman_active": false, "kinetic_energy": "Ba 40%, O 31%, Co 22%"}, {"frequency_cm-1": 125, "symmetry": "Au (∥ c)", "relative_intensity": 2, "raman_active": false, "kinetic_energy": "O 44%, Ba 42%"}, {"frequency_cm-1": 135, "symmetry": "Eu (⊥ c)", "relative_intensity": 2, "raman_active": false, "kinetic_energy": "O 79%"}, {"frequency_cm-1": 146, "symmetry": "Eg", "relative_intensity": null, "raman_active": true, "kinetic_energy": "O 73%, B 18%", "motion": "shifts B₃O₆ groups"}, {"frequency_cm-1": 157, "symmetry": "Eg", "relative_intensity": null, "raman_active": true, "kinetic_energy": "O 84%"}, {"frequency_cm-1": 164, "symmetry": "Ag", "relative_intensity": null, "raman_active": true, "kinetic_energy": "O 76%, B 24%", "motion": "shifts B₃O₆ groups"}, {"frequency_cm-1": 188, "symmetry": "Au (∥ c)", "relative_intensity": 0, "raman_active": false, "kinetic_energy": "Co 55%, O 34%"}, {"frequency_cm-1": 216, "symmetry": "Eu (⊥ c)", "relative_intensity": 10, "raman_active": false, "kinetic_energy": "Co 62%, O 29%"}, {"frequency_cm-1": 216, "symmetry": "Ag", "relative_intensity": null, "raman_active": true, "kinetic_energy": "O 85%", "motion": "turns B₃O₆ groups"}, {"frequency_cm-1": 224, "symmetry": "Eg", "relative_intensity": null, "raman_active": true, "kinetic_energy": "O 96%", "motion": "bends B₃O₆ groups"}, {"frequency_cm-1": 229, "symmetry": "Au (∥ c)", "relative_intensity": 0, "raman_active": false, "kinetic_energy": "O 77%", "motion": "turns B₃O₆ groups"}, {"frequency_cm-1": 240, "symmetry": "Eu (⊥ c)", "relative_intensity": 0, "raman_active": false, "kinetic_energy": "O 90%", "motion": "turns B₃O₆ groups"}, {"frequency_cm-1": 278, "symmetry": "Au (∥ c)", "relative_intensity": 6, "raman_active": false, "kinetic_energy": "O 71%, Co 29%", "motion": "bends B₃O₆ groups"}, {"frequency_cm-1": 328, "symmetry": "Ag", "relative_intensity": null, "raman_active": true, "kinetic_energy": "O 92%", "motion": "bends B₃O₆ groups"}, {"frequency_cm-1": 407, "symmetry": "Eg", "relative_intensity": null, "raman_active": true, "kinetic_energy": "O 98%", "motion": "bends B₃O₆ groups"}, {"frequency_cm-1": 408, "symmetry": "Eu (⊥ c)", "relative_intensity": 5, "raman_active": false, "kinetic_energy": "O 97%", "motion": "bends B₃O₆ groups"}, {"frequency_cm-1": 490, "symmetry": "Eg", "relative_intensity": null, "raman_active": true, "kinetic_energy": "O 78%, B 21%", "motion": "bends B₃O₆ groups"}, {"frequency_cm-1": 496, "symmetry": "Eu (⊥ c)", "relative_intensity": 0, "raman_active": false, "kinetic_energy": "O 78%, B 21%", "motion": "bends B₃O₆ groups"}, {"frequency_cm-1": 599, "symmetry": "Ag", "relative_intensity": null, "raman_active": true, "kinetic_energy": "O 68%, B 32%", "motion": "bends B₃O₆ groups"}, {"frequency_cm-1": 603, "symmetry": "Au (∥ c)", "relative_intensity": 0, "raman_active": false, "kinetic_energy": "O 68%, B 32%", "motion": "bends B₃O₆ groups"}, {"frequency_cm-1": 647, "symmetry": "Ag", "relative_intensity": null, "raman_active": true, "kinetic_energy": "O 74%, B 26%", "motion": "bends B₃O₆ groups"}, {"frequency_cm-1": 652, "symmetry": "Au (∥ c)", "relative_intensity": 0, "raman_active": false, "kinetic_energy": "O 71%, B 29%", "motion": "bends B₃O₆ groups"}, {"frequency_cm-1": 680, "symmetry": "Eg", "relative_intensity": null, "raman_active": true, "kinetic_energy": "B 86%", "motion": "bends B₃O₆ groups"}, {"frequency_cm-1": 700, "symmetry": "Eu (⊥ c)", "relative_intensity": 0, "raman_active": false, "kinetic_energy": "B 84%, O 16%", "motion": "bends B₃O₆ groups"}, {"frequency_cm-1": 701, "symmetry": "Au (∥ c)", "relative_intensity": 13, "raman_active": false, "kinetic_energy": "B 70%, O 30%", "motion": "bends B₃O₆ groups"}, {"frequency_cm-1": 748, "symmetry": "Ag", "relative_intensity": null, "raman_active": true, "kinetic_energy": "B 70%, O 30%", "motion": "bends B₃O₆ groups"}, {"frequency_cm-1": 786, "symmetry": "Au (∥ c)", "relative_intensity": 0, "raman_active": false, "kinetic_energy": "O 99%"}, {"frequency_cm-1": 786, "symmetry": "Ag", "relative_intensity": null, "raman_active": true, "kinetic_energy": "O 100%"}, {"frequency_cm-1": 965, "symmetry": "Eu (⊥ c)", "relative_intensity": 6, "raman_active": false, "kinetic_energy": "O 84%, B 16%", "motion": "stretches B–O"}, {"frequency_cm-1": 972, "symmetry": "Eg", "relative_intensity": null, "raman_active": true, "kinetic_energy": "O 86%", "motion": "stretches B–O"}, {"frequency_cm-1": 1114, "symmetry": "Au (∥ c)", "relative_intensity": 0, "raman_active": false, "kinetic_energy": "B 51%, O 49%", "motion": "stretches B–O antisymmetrically"}, {"frequency_cm-1": 1114, "symmetry": "Ag", "relative_intensity": null, "raman_active": true, "kinetic_energy": "B 51%, O 49%", "motion": "stretches B–O antisymmetrically"}, {"frequency_cm-1": 1234, "symmetry": "Eg", "relative_intensity": null, "raman_active": true, "kinetic_energy": "B 67%, O 33%", "motion": "stretches B–O"}, {"frequency_cm-1": 1237, "symmetry": "Eu (⊥ c)", "relative_intensity": 99, "raman_active": false, "kinetic_energy": "B 64%, O 36%", "motion": "stretches B–O"}, {"frequency_cm-1": 1408, "symmetry": "Eg", "relative_intensity": null, "raman_active": true, "kinetic_energy": "B 72%, O 28%", "motion": "stretches B–O"}, {"frequency_cm-1": 1413, "symmetry": "Eu (⊥ c)", "relative_intensity": 100, "raman_active": false, "kinetic_energy": "B 72%, O 28%", "motion": "stretches B–O"}, {"frequency_cm-1": 1509, "symmetry": "Au (∥ c)", "relative_intensity": 0, "raman_active": false, "kinetic_energy": "B 75%, O 25%", "motion": "stretches B–O"}, {"frequency_cm-1": 1541, "symmetry": "Ag", "relative_intensity": null, "raman_active": true, "kinetic_energy": "B 74%, O 26%", "motion": "stretches B–O"}]}, "structure": {"cell": {"a": 7.083, "c": 16.632}, "sites": [["Ba", "6c", 0, 0, 0.2105], ["Co", "3a", 0, 0, 0], ["B", "18f", 0.0551, 0.2238, 0.5888], ["O", "18f", 0.0031, 0.7644, 0.0802], ["O", "18f", 0.0522, 0.2149, 0.4107]], "relaxed_in": "r²SCAN+U (U = 2.3 eV on Co)", "starting_structure": "a measured one from the Crystallography Open Database"}, "ground_state": {"method": "r²SCAN+U", "program": "dft", "energy_above_hull_meV_per_atom": 6, "magnetic_order": "ferromagnetic", "kind_of_order_is_decided_in_this_method": false}, "notes_on_the_results": {"notes": ["The second strongest line, at 1237 cm⁻¹, is 99% as strong as the strongest, so a small error could make them change places.", "The Born charges, as means over directions and each element's atoms, are 2.72 for Ba, 2.33 for Co, 2.14 for B and −1.72 for O. A line's dipole needn't follow from the mean Born charges, since their principal values run from 0.88 to 3.19 for B and from −2.70 to −0.78 for O.", "The remaining notes are on the crystal's structure and ground state.", "The magnetic order is undecided, since the lowest states are too close to rank with confidence."]}, "run_times": {"this_property": ["r²SCAN+U finite-difference Γ-point phonons with their ground state (21 atoms, 48 k-points, spin-polarised): 49 min on 16 vCPUs (AMD EPYC).", "r²SCAN+U single point with Berry-phase polarisation, 64 runs (21 atoms, 4×4×4 k-mesh, spin-polarised): 47 to 96 s each on 16 vCPUs (AMD EPYC), summing to 70 min.", "HSE06 single point (21 atoms, 12 k-points, spin-polarised): 3.0 min on 16 vCPUs (AMD EPYC).", "HSE06 DFPT permittivity and Born charges with their ground state (21 atoms, 12 k-points, spin-polarised): 9.9 min on 16 vCPUs (AMD EPYC).", "Together these used 35 vCPU-hours."]}}